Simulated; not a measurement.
{"formula": "Ba3CaLa2Cu6O13", "space_group": "Cm", "property": "magnetic ground state among collinear orders", "method": {"name": "r²SCAN", "program": "dft", "known_error": "On insulators without a U in our tests, it told rightly whether a magnet has a net moment or is an antiferromagnet in 124 of 135, missed measured ordered moments by 0.4 μB on average, and gave an order to 9 of 22 that really have none. Its competing phases and elements may have used any of our builds. Put on one zero, their energies agreed within 0.13 meV per atom in nine of ten, but about one magnetic run in fifty ended in another state."}, "notes": ["The moments are spins alone, and a site's is that within a sphere whose radius is about 0.4 of its atom's shortest bond.", "A label such as Cu1 counts that element's sites, in the structure's order.", "r²SCAN binds monovalent Cu in oxides too weakly against divalent Cu and the metal, by about 0.1 eV for each Cu atom in our test against measurement. So it makes Cu₂O unstable against CuO and Cu, though the real one is stable."], "caution": "Some of these results are doubtful; see the notes after them.", "structure": {"cell": {"a": 7.746, "b": 7.872, "c": 12.231, "beta": 107.35}, "sites": [["Ba", "2a", 0, 0, 0], ["Ba", "2a", 0.1974, 0, 0.3721], ["Ba", "2a", 0.5117, 0, 0.0088], ["Ca", "2a", 0.6983, 0, 0.3898], ["La", "2a", 0.3533, 0, 0.686], ["La", "2a", 0.8536, 0, 0.6854], ["Cu", "4b", 0.0298, 0.2508, 0.531], ["Cu", "4b", 0.1753, 0.2494, 0.8383], ["Cu", "4b", 0.3561, 0.2689, 0.1972], ["O", "2a", 0.0305, 0, 0.543], ["O", "2a", 0.168, 0, 0.8224], ["O", "2a", 0.5436, 0, 0.5545], ["O", "2a", 0.668, 0, 0.8246], ["O", "2a", 0.8184, 0, 0.225], ["O", "4b", 0.2679, 0.2406, 0.0431], ["O", "4b", 0.2896, 0.2509, 0.5501], ["O", "4b", 0.4175, 0.2503, 0.822], ["O", "4b", 0.4739, 0.2072, 0.3422]], "relaxed_in": "r²SCAN", "starting_structure": "a calculated one from the Alexandria database"}, "values": {"magnetic_order": "antiferromagnetic", "kind_of_order_is_decided_in_this_method": true, "net_moment_μB_per_formula_unit": 0.0, "site_moments_μB": {"Cu1": [0.51, -0.51], "Cu2": [0.5, -0.5], "Cu3": [0.36, -0.36], "O6": [0.06, -0.06], "O9": [0.05, -0.05]}, "list_of_orders": [{"order": "the ground state's order (spins opposed in all of the Cu1–Cu2 pairs at 3.59 Å, all of the Cu3–Cu3 pairs at 3.64 Å, all of the Cu1–Cu1 pairs at 3.87 Å, all of the Cu2–Cu2 pairs at 3.87 Å, none of the Cu1–Cu3 pairs at 3.90 Å and none of the Cu2–Cu3 pairs at 4.19 Å)", "energy_meV_per_magnetic_atom": -52}, {"order": "spins opposed in all of the Cu1–Cu2 pairs at 3.59 Å, all of the Cu3–Cu3 pairs at 3.64 Å, all of the Cu1–Cu1 pairs at 3.87 Å, all of the Cu2–Cu2 pairs at 3.87 Å, all of the Cu1–Cu3 pairs at 3.90 Å and all of the Cu2–Cu3 pairs at 4.19 Å", "energy_meV_per_magnetic_atom": -51}, {"order": "spins opposed in all of the Cu1–Cu2 pairs at 3.59 Å, all of the Cu3–Cu3 pairs at 3.64 Å, all of the Cu1–Cu1 pairs at 3.87 Å, all of the Cu2–Cu2 pairs at 3.87 Å, none of the Cu1–Cu3 pairs at 3.90 Å and all of the Cu2–Cu3 pairs at 4.19 Å", "energy_meV_per_magnetic_atom": -51}, {"order": "no moments", "energy_meV_per_magnetic_atom": 0}]}, "ground_state": {"method": "r²SCAN", "program": "dft", "energy_above_hull_meV_per_atom": 34}, "notes_on_the_results": {"notes": ["By their coarse meshes of k-points, the list's energies can be several meV off.", "Another structure of this formula, one from the Materials Project in space group Cm too but with its atoms arranged differently, lies 11 meV per atom below the crystal.", "Spins are opposed in all of the Cu1–Cu2 pairs at 3.59 Å and in all of the Cu3–Cu3 pairs at 3.64 Å. The pairs that O bridges at over 140° are Cu–O–Cu at 3.64 to 3.95 Å (149 to 172°), all opposed; and Cu–O–Cu at 3.90 Å (149°) and 4.19 Å (170°), all parallel.", "This is the lowest state found from 61 collinear starts. The list's distances and energies, per Cu, are from rougher runs with fewer k-points, on one structure close to the final one. With the two compared states relaxed and with the full k-points, this state lies 50 meV per Cu below the state without moments. The list leaves out further states, from −49 up. In the list, the state at 0 is a metal.", "Without a U, the gap in r²SCAN of a compound with moments on an open d shell can be several times too narrow."]}}